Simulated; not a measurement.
{"formula": "CuAu2Zn", "space_group": "I4/mmm", "property": "Mössbauer parameters", "of": {"nucleus": "197Au"}, "method": {"name": "r²SCAN", "program": "dft", "known_error": "Those of linear gold(I) were 11 to 38% too small, and those of square-planar gold(III) up to 1.9 mm/s off, most of all where the measured one is near zero."}, "notes": ["Spin–orbit coupling is left out, which can move the gradients at and beside Au. In our tests it moved some heavy elements' by next to nothing, and Bi's in Bi₂Se₃ by over half."], "structure": {"cell": {"a": 4.441, "c": 6.089}, "sites": [["Cu", "2a", 0, 0, 0], ["Au", "4d", 0, 0.5, 0.25], ["Zn", "2b", 0, 0, 0.5]], "relaxed_in": "r²SCAN", "starting_structure": "a calculated one from the Open Quantum Materials Database"}, "values": {"sites": {"Au": {"isomer_shift_mm_per_s": null, "quadrupole_splitting_mm_per_s": -0.24, "Vzz_1e21_V_per_m2": -2.22, "asymmetry": 0, "Vzz_axis": "along c"}}}, "ground_state": {"method": "r²SCAN", "program": "dft", "energy_above_hull_meV_per_atom": 0, "magnetic_order": "none"}, "notes_on_the_results": {"notes": ["The parameters are for atoms at rest. Velocities are for the γ ray of 77.3 keV. The splitting has the sign of eQVzz, for the ground level's tabulated quadrupole moment Q of +547 mb (Stone, IAEA, INDC(NDS)-0833, 2021).", "At Au the isomer shift comes out as +1.72 mm/s.", "By Löwdin's projections in the DFT code, Au's d orbitals hold 9.78 electrons, and dxy + dx²−y² − (dxz + dyz)/2 − dz² is 0.00, with z along the axis of Vzz. These counts move charge from anions to cations, so they compare only between sites with like neighbours, and to about 0.03 electron. A positive imbalance makes Vzz more positive, but uneven p orbitals, which aren't counted, often outweigh it.", "The isomer shift is against a source in Pt, from the density at the nucleus by a straight line that is fitted to the measured shifts of 12 sites. It misses those by nearly a fifth of their range, so the shift isn't given as a value."]}, "run_times": {"this_property": ["r²SCAN single point with electric field gradients (4 atoms, 26×26×26 k-mesh): 2.1 min on 4 vCPUs (Intel Xeon).", "r²SCAN single point with electric field gradients on a coarser k-mesh as a check (4 atoms, 19×19×19 k-mesh): 43 s on 4 vCPUs (Intel Xeon).", "r²SCAN single point (4 atoms, 15×15×15 k-mesh): 25 s on 4 vCPUs (AMD EPYC).", "Together these used 13 vCPU-minutes."]}}